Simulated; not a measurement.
{"formula": "Ca5Zn2Sn5", "space_group": "Immm", "property": "plasma frequency and Fermi velocity", "method": {"name": "r²SCAN", "program": "The DFT code and BoltzTraP2 26.3.1", "known_error": "In our tests on 28 metals, its plasma frequencies missed the measured ones by 13% in the median and were mostly too high, most of all in the magnets Fe and FeSn, at 1.7 and 2.6 times the measured."}, "notes": ["BoltzTraP2 interpolated the bands from 1412 irreducible k-points. The sums over the Fermi surface are at 300 K, without spin–orbit coupling. The plasma frequency is Drude's, unscreened. All electrons are taken to have one mean free path λ, which isn't calculated. Correlations that make electrons heavier are left out."], "values": {"plasma_frequency_eV": 3.17, "rms_fermi_velocity_1e5_m_per_s": 6.58, "resistivity_times_mean_free_path_1e-16_ohm_m2": 34.9, "lowest_plasma_frequency_eV": 2.49, "highest_plasma_frequency_eV": 4.12, "resistivity_times_mean_free_path_along_best_axis_1e-16_ohm_m2": 23.6, "resistivity_times_mean_free_path_along_worst_axis_1e-16_ohm_m2": 46.0}, "structure": {"cell": {"a": 4.689, "b": 10.023, "c": 13.638}, "sites": [["Ca", "2a", 0, 0, 0], ["Ca", "8l", 0, 0.308, 0.143], ["Zn", "4j", 0.5, 0, 0.1532], ["Sn", "2c", 0.5, 0.5, 0], ["Sn", "4h", 0, 0.3043, 0.5], ["Sn", "4i", 0, 0, 0.2584]], "relaxed_in": "r²SCAN", "starting_structure": "a calculated one from the Alexandria database"}, "ground_state": {"method": "r²SCAN", "program": "dft", "energy_above_hull_meV_per_atom": 63, "magnetic_order": "none"}, "notes_on_the_results": {"notes": ["The plasma frequency is 4.12 eV along b, 2.64 along c and 2.49 along a, with a root mean square of 3.17. On their own k-mesh, these sums have 0.24 states per eV and atom at the Fermi level.", "The resistivity times λ is 23.6 × 10⁻¹⁶ Ω m² along b, 45.7 along c and 46.0 along a, with a harmonic mean of 34.9.", "The remaining notes are on the crystal's structure and ground state.", "The crystal's relaxation began in space group C2/m with 12 atoms in the primitive cell, and ended within 0.03 Å of the higher symmetry of space group Immm."]}, "run_times": {"this_property": ["r²SCAN single point with band energies, 7 runs (12 atoms, 135 k-points): from 15 s (bands at 72 k-points) to 73 s (bands at 1,412 k-points) on 16 vCPUs (AMD EPYC), summing to 4.1 min.", "BoltzTraP2, band interpolation and Boltzmann transport, 4 runs (12 atoms, 6 bands): from 5 s (72 irreducible k-points) to 14 s (1,412 irreducible k-points) on 4 vCPUs (AMD EPYC), summing to 33 s.", "Together these used 68 vCPU-minutes."]}}